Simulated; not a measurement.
{"formula": "Ti4AlBi2", "space_group": "I4/mcm", "property": "magnetic ground state among collinear orders", "method": {"name": "r²SCAN", "program": "dft", "known_error": "On metals with no moment on V to Ni or in an f shell in our tests, it told rightly whether a magnet has a net moment or is an antiferromagnet in 4 of 7, gave moments to 7 of 18 that have no magnetic order, and made weak magnets' moments several times too large. Its competing phases and elements may have used any of our builds. Put on one zero, their energies agreed within 0.13 meV per atom in nine of ten, but about one magnetic run in fifty ended in another state."}, "notes": ["The moments are spins alone, and a site's is that within a sphere whose radius is about 0.4 of its atom's shortest bond.", "The values with spin–orbit coupling rest on a further run, with no atom moved and the spins started along c. All the others leave it out.", "r²SCAN can give a metal moments that are too large, or that the real one lacks, and can choose the wrong order."], "caution": "Some of these results are doubtful; see the notes after them.", "values": {"magnetic_order": "ferromagnetic", "kind_of_order_is_decided_in_this_method": true, "net_moment_μB_per_formula_unit": 3.85, "magnetisation_T": 0.31, "site_moments_μB": {"Ti": 0.73, "Al": -0.03, "Bi": -0.06}, "spin_polarisation_at_fermi_level_percent": -18, "with_spin_orbit": {"sizes_of_spin_moments_μB": {"Ti": 0.72}, "net_spin_moment_μB_per_formula_unit": 3.81}, "without_it_on_the_same_k_points": {"sizes_of_spin_moments_μB": {"Ti": 0.72}, "net_spin_moment_μB_per_formula_unit": 3.79}, "list_of_orders": [{"order": "parallel spins", "energy_meV_per_magnetic_atom": 0}, {"order": "spins opposed in 1/3 of the Ti–Ti pairs at 3.11 Å and none at 3.12 Å", "energy_meV_per_magnetic_atom": 9.4}, {"order": "spins opposed in 2/3 of the Ti–Ti pairs at 3.11 Å and none at 3.12 Å", "energy_meV_per_magnetic_atom": 21}, {"order": "spins opposed in 1/3 of the Ti–Ti pairs at 3.11 Å and all at 3.12 Å", "energy_meV_per_magnetic_atom": 24}, {"order": "spins opposed in all of the Ti–Ti pairs at 3.11 Å and none at 3.12 Å (0.6 μB on Ti)", "energy_meV_per_magnetic_atom": 47}]}, "structure": {"cell": {"a": 10.641, "c": 5.044}, "sites": [["Ti", "16k", 0.0867, 0.2072, 0], ["Al", "4a", 0, 0, 0.25], ["Bi", "8h", 0.141, 0.641, 0]], "relaxed_in": "r²SCAN", "starting_structure": "a calculated one, made by putting other elements into a structure from the Materials Project or the Crystallography Open Database and relaxing it with the learned potential PET-OMat"}, "ground_state": {"method": "r²SCAN", "program": "dft", "energy_above_hull_meV_per_atom": 0}, "notes_on_the_results": {"notes": ["By their coarse meshes of k-points, the list's energies can be several meV off.", "The polarisation is averaged over about 0.1 eV, and is negative since it favours the minority spin.", "This is the lowest state found from 11 collinear starts. The list's distances and energies, per Ti, are from rougher runs with fewer k-points, on the structure relaxed from parallel spins. With the two compared states relaxed and with the full k-points, the best other state lies 8.4 meV per Ti higher. The list leaves out further states, from +25 up."]}}